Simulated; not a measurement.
{"formula": "C", "space_group": "R-3m", "property": "lattice thermal conductivity", "of": {"temperature_K": 600}, "method": {"name": "the phonons' Boltzmann equation with three-phonon, four-phonon and isotope scattering but none by electrons, and wave-like tunnelling between branches, on forces from r²SCAN+rVV10", "program": "The DFT code, phono3py 4.13 and FourPhonon 1.3, with our own scripts for the force constants and the isotopes' scattering", "known_error": "In our test of r²SCAN+rVV10 near 300 K on 14 crystals of layers or chains, and none of molecules, it was typically a factor of 1.4 from the measured value, and mostly too high. None of those was a metal or a magnet, or held hydrogen. Our tests used an earlier version of our scripts."}, "notes": ["The conductivity is a mean over directions, for the perfect lattice as it is at 0 K, whether or not that survives to this temperature.", "The force constants were fitted to the forces in 86 randomly displaced supercells.", "Across weak bonds the value is the least sure: in three layered crystals, other random supercells moved it by 11 to 24%, and the ratio of the best direction to the worst by up to 37%.", "The strongest bonds set the cubic forces' share, which says little of a loosely held atom.", "The carriers' medians are weighted by the heat that each mode carries, and that of the free path needn't be the product of the other two. These medians follow whichever modes still carry the heat, so more scattering can raise them.", "The carriers' speed along a direction is only its part that way, and the figures that name no direction are of the mean.", "Branches are counted from the lowest at each wavevector.", "The phonons' mesh has 9,375 wavevectors, and a listed mode's share of the heat is that of all its equivalent wavevectors together. The modes nearest Γ also stand for the longer waves that the mesh misses, so their shares, and those of the lowest frequencies, depend on the mesh.", "The grains' walls are taken to scatter every phonon.", "The heat capacity and the diffusivity too are the vibrations' alone.", "The supercells' electrons are smeared by 0.2 eV, which weakens any anomaly that comes from the Fermi surface.", "Wavevectors q are in the reciprocal axes of the conventional cell."], "caution": "Some of these results are doubtful; see the notes after them.", "values": {"conductivity_W_per_m_K": 360, "conductivity_by_axis_W_per_m_K": {"a": 540, "b": 540, "c": null}, "isotopically_pure_conductivity_W_per_m_K": 370, "conductivity_in_100_nm_grains_W_per_m_K": 210, "lattice_thermal_diffusivity_mm2_per_s": 120, "isochoric_heat_capacity_MJ_per_m3_K": 3.12, "heat_carriers": {"median_free_path_nm": 59, "median_speed_km_per_s": 12, "median_lifetime_ps": 3.4, "percent_of_heat_capacity_that_carries_half_the_heat": 14}, "heat_carriers_along_the_best_direction": {"median_speed_km_per_s": 10, "median_lifetime_ps": 3.4, "percent_of_heat_capacity_that_carries_half_the_heat": 8.2}, "heat_carriers_along_the_worst_direction": null, "frequency_below_which_heat_is_carried_cm-1": {"50%": 460, "90%": 892}, "percent_of_heat_by_frequency_cm-1": {"0 to 200": 19, "200 to 400": 23, "400 to 600": 19, "600 to 800": 24, "800 to 1000": 9, "1000 to 1200": 3, "over 1200": 3}, "percent_of_heat_by_branch": {"1": 20, "2": 39, "3": 31, "4": 9, "5": 1, "6": 1}, "modes_that_carry_the_most_heat": [{"branch": 3, "at": "q = (0, 1/25, 7/5)", "equivalent_wavevectors": 6, "frequency_cm-1": 144, "speed_km_per_s": 21, "lifetime_ps": 23, "percent_of_heat": 0.7}, {"branch": 3, "at": "q = (1/25, 0, 7/5)", "equivalent_wavevectors": 6, "frequency_cm-1": 144, "speed_km_per_s": 21, "lifetime_ps": 23, "percent_of_heat": 0.7}, {"branch": 1, "at": "q = (1/25, 0, 4/5)", "equivalent_wavevectors": 6, "frequency_cm-1": 94, "speed_km_per_s": 13, "lifetime_ps": 53, "percent_of_heat": 0.7}, {"branch": 2, "at": "q = (1/25, 0, 0)", "equivalent_wavevectors": 6, "frequency_cm-1": 89, "speed_km_per_s": 14, "lifetime_ps": 29, "percent_of_heat": 0.6}, {"branch": 1, "at": "q = (0, 1/25, 4/5)", "equivalent_wavevectors": 6, "frequency_cm-1": 95, "speed_km_per_s": 13, "lifetime_ps": 48, "percent_of_heat": 0.6}, {"branch": 2, "at": "q = (1/25, 0, 1/5)", "equivalent_wavevectors": 6, "frequency_cm-1": 89, "speed_km_per_s": 14, "lifetime_ps": 29, "percent_of_heat": 0.6}, {"branch": 2, "at": "q = (1/25, 1/25, 7/5)", "equivalent_wavevectors": 12, "frequency_cm-1": 159, "speed_km_per_s": 14, "lifetime_ps": 21, "percent_of_heat": 0.6}, {"branch": 2, "at": "q = (0, 1/25, 1/5)", "equivalent_wavevectors": 6, "frequency_cm-1": 89, "speed_km_per_s": 14, "lifetime_ps": 26, "percent_of_heat": 0.5}], "heat_capacity_weighted_anharmonic_linewidth_percent_of_frequency": 0.46, "cubic_forces_at_classical_thermal_displacements_percent_of_harmonic": 11, "four_phonon_percent_of_heat_carrying_phonons_scattering": 9, "tunnelling_percent_of_conductivity": 0}, "structure": {"cell": {"a": 2.455, "c": 10.049}, "sites": [["C", "6c", 0, 0, 0.1667]], "relaxed_in": "r²SCAN+rVV10", "starting_structure": "a measured one from the Crystallography Open Database"}, "ground_state": {"method": "r²SCAN+rVV10", "program": "dft", "energy_above_hull_meV_per_atom": 0, "magnetic_order": "none"}, "notes_on_the_results": {"notes": ["The isotopes' scattering is by Tamura's formula, with each atom's density of modes from our own sum over 150,000 wavevectors, in place of phono3py's widths.", "In r²SCAN+rVV10 the crystal has no gap, or one of under 0.1 eV. Heat that electrons carry, which is most of a good metal's, is left out, and so is their scattering of phonons. In our test, InAs, InSb and black phosphorus, whose calculated gaps are under 0.1 eV, came within 13% of their measured conductivities. Cu, TiC and θ-TaN came within 15% of the lattice's part in published calculations that have that scattering, but W was 4 times as high. Al was about 2 to 3.5 times as high as published even without it.", "The value along c isn't settled, since in the relaxation-time approximation it changes by 27% between a coarser mesh of phonons and this one.", "The conductivity would be 47% higher without four-phonon scattering, and 37% lower in the relaxation-time approximation. The rise without four-phonon scattering is more than those collisions' share suggests, partly since it rests on modes with little other scattering, which are sampled coarsely.", "The fitted force constants give no imaginary phonon.", "The remaining notes are on the crystal's structure and ground state.", "The ground state's bands, in r²SCAN+rVV10, touch or overlap only slightly, and that functional can close a real gap."]}, "run_times": {"this_property": ["Drawing of randomly displaced supercells: 1 s on 4 vCPUs (AMD EPYC).", "r²SCAN+rVV10 single point, 90 runs: from 18 s (20 atoms, 80 k-points) to 3.4 min (30 atoms, 150 k-points) on 4 vCPUs (Intel Xeon), summing to 76 min.", "phono3py and FourPhonon, phonon Boltzmann transport with three-phonon scattering and randomly sampled four-phonon processes, after a fit of force constants to given forces (2 atoms, 9,375 three-phonon q-points): 8.1 min on 16 vCPUs (AMD EPYC).", "Together these used 7.2 vCPU-hours."]}}